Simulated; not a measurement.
{"formula": "SrAl2O4", "space_group": "P6_3", "property": "point defect", "of": {"defect": "C on O's site", "site": ["O", "6c", 0.1113, 0.231, 0.2202]}, "method": {"name": "r²SCAN supercell at one k-point, searched from several starting structures in PBEsol, corrected for its size, and set against HSE06's band edges", "program": "VASP 6.6.1, with our DFT code for the band edges and the permittivity, and pydefect 0.10.1 for the correction", "known_error": "Twenty-four acceptors' levels were 0.26 eV from measured ones on average, and mostly too deep; formation energies were 0.5 eV off for Schottky and Frenkel pairs, nearly all in halides, and a like calculation of neutral oxygen vacancies was 0.8 eV off."}, "notes": ["Each charge's spin was chosen at a k-point that splits degenerate levels, and in PBEsol unless another came close there, so a higher one may be the true one. Only the nearest neighbours are listed, so longer bonds may be left out.", "The remaining notes are on the crystal's structure and ground state.", "A real form can lie above another if it is made at high pressure or temperature. DFT can also misrank two forms, as r²SCAN puts rutile above anatase, and hcp Co above bcc.", "The gap in r²SCAN is typically 20 to 30% too narrow, by our tests."], "caution": "Some of these results are doubtful; see the notes after them.", "structure": {"cell": {"a": 8.905, "c": 8.401}, "sites": [["Sr", "2a", 0, 0, 0], ["Sr", "2b", "1/3", "2/3", 0.0163], ["Sr", "2b", "1/3", "2/3", 0.478], ["Al", "6c", 0.016, 0.3391, 0.3122], ["Al", "6c", 0.0201, 0.3364, 0.7045], ["O", "6c", 0.0935, 0.5514, 0.2397], ["O", "6c", 0.0948, 0.3677, 0.5079], ["O", "6c", 0.1113, 0.231, 0.2202], ["O", "6c", 0.2081, 0.418, 0.8214]], "relaxed_in": "r²SCAN", "starting_structure": "a calculated one from the Materials Project"}, "values": {"stable_charges": null, "transition_levels": null, "formation_energy_with_fermi_level_at_valence_band_top_eV": null, "formation_energy_with_fermi_level_in_mid_gap_eV": null}, "ground_state": {"method": "r²SCAN", "program": "our DFT code", "energy_above_hull_meV_per_atom": 7, "magnetic_order": "none"}, "notes_on_the_results": {"notes": ["Charges from +2 to −2 were calculated, in a supercell of 126 atoms whose images lie 12.2 Å apart. There, at one mean-value k-point, away from Γ, VASP relaxed 18 defect structures with PBEsol, and then, with r²SCAN, the best at each charge that the defect held. A relaxation stops, often at its first step in the second functional, once it is predicted to gain under 4 meV more in the first or 8 meV in the second, and that gain is counted. One that runs out of steps may have up to 50 meV left. The size correction (after Kumagai and Oba) uses a static permittivity of 10.0 to 10.1 by axis. Of three sites it is on the one that is lowest at a charge of −2, by 0.13 and 0.15 eV in PBEsol. Its other charges were started only there, and on another site its levels may differ. Of the four sites that O has, only three were calculated.", "The band edges are HSE06's, by our DFT code, 5.8 eV apart. Aligned by the mean electrostatic potential, HSE06's valence-band top lies 0.81 eV below r²SCAN's, and its conduction-band bottom 0.21 eV above r²SCAN's, whose gap is 4.80 eV with the supercell's settings. Unless it is said below, a deep level stays put while those edges move, so its depth changes by that edge's shift.", "The defect's levels aren't settled, since at a charge of +2 the whole cell rearranged. Started from the same rearrangement, the perfect supercell gains nothing that matters in PBEsol, so the rearrangement is the defect's own, and reaches too far for this cell.", "The study goes on without counting those runs of the defect, so none of the numbers below is settled. That leaves no calculated state at a charge of +2, though one there may be stable. It may lie far lower, so any formation energy below may be far too high, and any charge beyond those that were calculated is a guess. As the Fermi level rises through the gap, the defect's charge goes from +1 to 0, then −1, then −2. (+1/0) lies 2.50 eV above the valence-band top and 3.33 eV below the conduction-band bottom. (0/−1) lies 3.94 eV above the valence-band top and 1.89 eV below the conduction-band bottom. (−1/−2) lies 4.92 eV above the valence-band top and 0.91 eV below the conduction-band bottom.", "At a charge of −2, it has 2 Al at 1.85 Å and 2 Sr at 2.59 to 2.67 Å, where O had 2 Al at 1.75 Å and 1 Sr at 2.57 Å, and lies 0.6 Å off the site, and one O atom has moved 1.2 Å off its site. At a charge of −1, with one unpaired electron and 77% of the atoms' spin on one C, it has 2 Al at 1.89 Å and 2 Sr at 2.70 to 2.79 Å, where O had 2 Al at 1.75 Å and 1 Sr at 2.57 Å, and lies 0.4 Å off the site, and one O atom has moved 1.1 Å off its site. At a charge of 0, with two unpaired electrons and 78% of the atoms' spin on one C, it has 2 Al at 1.92 Å and 1 Sr at 2.76 Å, where O had 2 Al at 1.75 Å and 1 Sr at 2.57 Å. At a charge of +1, with one unpaired electron and 67% of the atoms' spin on one C, it has 1 O at 1.48 Å and 2 Al at 1.89 to 1.94 Å, where O had 2 Al at 1.75 Å and 1 Sr at 2.57 Å (of which 1 Sr is now 3.59 Å away), and lies 1.0 Å off the site.", "Formation energy, not settled: 3.62 eV with the Fermi level in mid-gap (1.12 eV at the valence-band top and 0.82 eV at the conduction-band bottom), under the conditions of growth that favour the defect most, with chemical potentials, counted from the elements at 0 K, of 0.00 eV for C and −5.37 eV for O, in equilibrium with elemental C, solid Sr₃Al₄O₉ (structure by analogy), solid Sr₂Al₆O₁₁ from the Materials Project and solid Al₄C₃ from the Materials Project.", "At a charge of +1 the defect can capture an electron from the conduction-band bottom, which frees 3.33 eV. Its luminescence isn't settled, since with the atoms held the charge of 0 didn't stay on the defect, so these numbers are only for information. The atoms then move, by 9.3 amu^½ Å in mass-weighted distance, and give 3.62 eV to phonons, which is more than that, so it gives off no light. Of that relaxation, 0.31 eV is the correction for the cell's size, mostly for the ions' polarisation beyond it. The motion and its forces are only those within the cell. By the forces that set off that motion, the phonons' mean energy is 7 meV, and so the Huang–Rhys factor is 523. The two states' parabolas cross 0.01 eV up, which is the classical barrier to capture without light. Any error in HSE06's gap passes into these energies.", "At a charge of +2 at least one starting structure didn't settle, or rearranged the whole cell, and is left out.", "These further numbers aren't settled. A state at a charge of +2 isn't counted, since the whole cell rearranged. If it is counted, then by r²SCAN's own states, at +2, +1, 0, −1 and −2, (+2/+1) lies 2.44 eV above the valence-band top.", "The remaining notes are on the crystal's structure and ground state.", "The crystal lies 7 meV per atom above another structure of this formula, a measured one (COD 2002284) in space group P2_1."]}, "run_times": {"this_property": ["Our DFT code, r²SCAN single point (42 atoms, 3×3×3 k-mesh): 24 s on 4 vCPUs (AMD EPYC).", "Our DFT code, HSE06 single point (42 atoms, 3×3×3 k-mesh): 2.6 min on 16 vCPUs (AMD EPYC).", "Our DFT code, r²SCAN single point with band energies (42 atoms, 4×4×4 k-mesh, bands at 4 k-points): 15 s on 16 vCPUs (AMD EPYC).", "Our DFT code, r²SCAN DFPT Γ-point phonons, permittivity and Born charges with their ground state (42 atoms, 3×3×3 k-mesh, further k-points of its own for the field's response): 3.4 min on 16 vCPUs (AMD EPYC).", "pydefect, finite-size charge corrections, 18 runs: 2 to 6 s each on 4 vCPUs (AMD EPYC), summing to 56 s.", "Its runs, timed or not, include those on the perfect crystal, and any on an element, but not those behind its hull of competing phases."]}}